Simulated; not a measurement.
{"formula": "Bi2O2S", "space_group": "Pnnm", "property": "core-level binding energy in X-ray photoemission", "of": {"line": "Bi 4f7/2"}, "method": {"name": "HSE06 without the valence electrons' spin–orbit coupling, with a core electron taken out of one atom in a supercell of 80 atoms, and the valence electrons relaxed (ΔSCF)", "program": "dft", "known_error": "In our tests without moments, this calculation in HSE06 put 15 measured lines of elements past Ti too low by 0.4 to 2.8 eV, so only differences between one element's crystals should be set against measurements."}, "notes": ["The hole leaves the supercell charged. The DFT code adds 0.20 eV for its periodic images, with the electrons' permittivity of 8.4 to 10.1 that it gives in r²SCAN.", "Counted from the valence band's top, an energy tells as much of that top as of the atom's charge, and a spectrum that is counted from the Fermi level would lie higher.", "The energies are the calculation's own, with no measured line to set their scale. In the supercell, the DFT code's search for a lower state of the electrons was off. Satellites, vibrations and surfaces are left out.", "The remaining notes are on the crystal's structure and ground state.", "Without spin–orbit coupling, the gap in r²SCAN of a compound of Pb, Bi or Po can be far wider than the real one, as it is in PbTe and Bi₂Te₃.", "With spin–orbit coupling a gap in r²SCAN is usually too narrow, so it needn't be nearer the real one than the gap without."], "structure": {"cell": {"a": 3.92, "b": 11.964, "c": 3.849}, "sites": [["Bi", "4g", 0.1111, 0.3556, 0], ["O", "4g", 0.4232, 0.7486, 0], ["S", "2a", 0, 0, 0]], "relaxed_in": "r²SCAN", "starting_structure": "a calculated one from the Materials Project"}, "values": {"binding_energy_from_the_valence_band_top_eV": 156.05, "counted_from": "the valence band's top"}, "ground_state": {"method": "r²SCAN", "program": "dft", "energy_above_hull_meV_per_atom": 0, "magnetic_order": "none"}, "notes_on_the_results": {"notes": ["The same calculation in plain r²SCAN gives 157.55 eV. Part of that difference is the core's own, and alike in all of the element's crystals."]}, "run_times": {"this_property": ["HSE06 single point (10 atoms, 64 k-points): 21 s on 16 vCPUs (AMD EPYC).", "r²SCAN DFPT permittivity and Born charges with their ground state (10 atoms, 96 k-points, 96-point k-mesh for the density and further k-points of its own for the field's response): 24 s on 16 vCPUs (AMD EPYC).", "pydefect, image-charge correction: 2 s on 4 vCPUs (AMD EPYC).", "HSE06 ΔSCF core-level binding energy from a ground state and a spin-polarised core-hole run (80 atoms, 8 k-points): 83 min on 32 vCPUs (Intel Xeon).", "r²SCAN single point (10 atoms, 64 k-points): 7 s on 4 vCPUs (AMD EPYC).", "r²SCAN ΔSCF core-level binding energy from a ground state and a spin-polarised core-hole run (80 atoms, 8 k-points): 3.2 min on 16 vCPUs (Intel Xeon).", "Together these used 45 vCPU-hours."]}}